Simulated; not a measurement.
{"formula": "LiAgSb2Se4", "space_group": "P2/m", "property": "orbital make-up of the electronic states", "method": {"name": "r²SCAN, with Löwdin's projections of the states", "program": "our DFT code", "known_error": "In our tests on 61 crystals, our DFT code and VASP agreed within 0.05 eV on a centre and 1 point on a share nine times in ten, but another choice of orbitals often changes a share by 10 to 60% of itself, and typically moves a centre by 0.1 eV, or by 0.3 for an early metal's d and 0.7 for a metal's p."}, "notes": ["Our DFT code projects the states on free atoms' orbitals, made orthogonal by Löwdin's method, and our own script averages over energy, so counts and shares are approximate.", "A shell's centre is the mean energy of the middle 80% of its filled states, over all its element's atoms, and its marks are the means around their 10% and 90% points. Its count includes its share of the bonds, so a formally empty shell has one too.", "Energies are from the valence-band top, and states are counted down to −12 eV, or −17 for Sb 5s, Sb 5p and Se 4p. A shell may have gaps between its marks, so its centre is a mean and needn't be a level. Weight in a distant band can pull a mark far out, and the centre too.", "The shares of the highest filled and the lowest empty state are means over any states that are degenerate with them. Those within 0.3 eV can differ, since a flatter band nearby can outweigh that state.", "The rest of the states lies in shells that aren't named, such as most elements' outer s, or in no orbital, as between the atoms. Most metals' empty p shells aren't projected on, so their neighbours' counts and shares take in part of that weight.", "These states are calculated without spin–orbit coupling, which would split Sb 5p and Se 4p.", "The remaining notes are on the crystal's structure and ground state.", "r²SCAN puts Cu's and Ag's filled d levels too high, so such a compound's gap is typically 0.6 to 1.1 eV too narrow, and can close."], "values": {"filled_shells": {"Ag 4d": {"electrons_per_atom": 9.9, "centre_eV": -4.07, "lower_mark_eV": -5.0, "upper_mark_eV": -2.6}, "Sb 5s": {"electrons_per_atom": 2.0, "centre_eV": -8.85, "lower_mark_eV": -12.7, "upper_mark_eV": -1.6}, "Sb 5p": {"electrons_per_atom": 2.4, "centre_eV": null, "lower_mark_eV": null, "upper_mark_eV": -2.4}, "Se 4p": {"electrons_per_atom": 4.7, "centre_eV": -3.33, "lower_mark_eV": -6.1, "upper_mark_eV": -1.2}}, "shares_within_0.3_eV_of_the_valence_band_top_percent": {"Se 4p": 68, "Sb 5s": 14, "Ag 4d": 11, "Sb 5p": 3, "the rest": 3}, "shares_within_0.3_eV_of_the_conduction_band_bottom_percent": {"Sb 5p": 57, "Se 4p": 9, "Sb 5s": 1, "the rest": 33}, "shares_of_the_highest_filled_state_percent": {"Se 4p": 69, "Sb 5s": 13, "Ag 4d": 13, "Sb 5p": 3, "the rest": 2}, "shares_of_the_lowest_empty_state_percent": {"Sb 5p": 65, "the rest": 34}}, "structure": {"cell": {"a": 7.004, "b": 4.071, "c": 7.05, "beta": 109.84}, "sites": [["Li", "1a", 0, 0, 0], ["Ag", "1f", 0, 0.5, 0.5], ["Sb", "1e", 0.5, 0.5, 0], ["Sb", "1g", 0.5, 0, 0.5], ["Se", "2m", 0.2448, 0, 0.7485], ["Se", "2n", 0.2452, 0.5, 0.2464]], "relaxed_in": "r²SCAN", "starting_structure": "a calculated one from the Alexandria database"}, "ground_state": {"method": "r²SCAN", "program": "our DFT code", "energy_above_hull_meV_per_atom": 27, "magnetic_order": "none"}, "notes_on_the_results": {"notes": ["Part of Sb 5p lies far down, among the s bands, which pull its lower mark down to −11.5 eV, and can pull its centre too, which comes out at −4.86 eV, so neither is given as a value."]}, "run_times": {"this_property": ["Our DFT code, r²SCAN single point with density of states (8 atoms, 175 k-points, 1,134-point k-mesh for the density of states): 18 s on 16 vCPUs (AMD EPYC)."]}}